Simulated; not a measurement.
{"step": "chd* → cyclo[CH2CHCHCHCHCH]* + H*", "covered_by": "O*, 10 in the cell, or 9.8 a nm²", "abbreviations": {"chd": "1,3-cyclohexadiene, C6H8"}, "face": "Ru(0001)", "about": "Part of a network of reactions for the thermal atomic layer deposition of Ru on itself. The slab was cut from the crystal at rev-vdW-DF2's lattice (a = 2.711, c = 4.276 Å), and is 6.4 Å thick, with its lowest 50% of atoms held. In rev-vdW-DF2's tests of this slab with Cl, CO and an adatom, a finer k-mesh than the energies' moved an energy of adsorption by up to 0.01 eV (0.5%), a wider cell (where the site was the same) by 0.01 eV (0.6%), and more held layers by 0.07 eV (3.3%), where the percentages are of those energies' mean size.", "method": "Plane-wave PAW DFT in our DFT code. rev-vdW-DF2 made the structures and vibrations, from starts that learned potentials proposed, and r²SCAN+rVV10, optB88-vdW and RPBE are single points on those structures. optB88-vdW is close kin to rev-vdW-DF2, so their agreement shows little. RPBE has no dispersion, so it binds large fragments too weakly, to the slab and to each other. A star marks what is adsorbed. Energies are electronic, with no zero-point energy unless they say so. PET-MAD ran with D3 dispersion. The slab is Ru64, with its lowest 32 atoms held, in a cell of 1.02 nm² by 25 Å, with a dipole correction. Its k-mesh is 2×2 shifted for structures and 3×3 shifted for energies, which are extrapolated from a Gaussian smearing of 0.2 eV. Each energy had a search for lower electronic states. rev-vdW-DF2's also tested for a magnet, and the other methods have spin only where it found one. In a bond or a structure the slab's atoms are marked (s) and the layer's (l), and z is from the slab's highest atom under the layer alone. Atoms count as bonded within 1.22 times the sum of their covalent radii plus 0.1 Å, and hollows of different stacking aren't told apart. Wavenumbers are with the slab held still, so by the reduced mass the stretch of a bond to one of its atoms is too low, by up to about half where that atom is much the lighter. The layer is held still too, so the stretch of a heavy atom's bond to one of its light atoms can be several times too low. The layer's copies are spectators, and whatever the equation names is added to them. Every structure has that same count, which stay whole on the slab but are arranged anew, and its energy is taken against the layer alone, as its own search arranged it, which needn't be the lowest way. What is added can squeeze the spectators into the rest of a small cell, which can cost more than on a wide face at this coverage. Only a metal atom that is added, bare or in a complex, may bond to spectators, and not if one of its ligands is their like. Any other bond to one counts as another species, and so as another step. Whether such a layer would form, or last at a process's temperature, isn't tested here. Each reactant and product is at its lowest found, in a cell of its own with the whole layer.", "the_layer_alone_in_rev-vdW-DF2": {"copies_by_their_bonds": {"O to 3 Ru": 10}}, "search": "The learned potential PET-MAD began 18 scans and 40 guesses with the bonds half made, tried tops in 64 further arrangements of the spectators, and refined the lowest. DFT tried 3 of its lowest paths, and a lower one may exist. Moves between sites, of the spectators too, are taken to be faster than the step.", "known_errors": ["Against 15 barriers of small molecules on Ru, Rh, Ir and NiAl, derived from measurements (three are those of functionals that match molecular beams, one of them RPBE), the mean absolute error was 0.41 eV (46% of the mean size) in rev-vdW-DF2, 0.50 (55%) in r²SCAN+rVV10, 0.35 (39%) in optB88-vdW and 0.16 (18%) in RPBE. On average rev-vdW-DF2 put the 7 from the gas 0.56 eV (77%) too low, the 5 splittings on the surface 0.29 eV (31%) too low and the 3 recombinations 0.28 eV (22%) too high. In rev-vdW-DF2, 29 differences between them of over 0.2 eV (0.87 on average) were 58% off, and 86% had the right sign. So rev-vdW-DF2 missed our pass mark (0.2 eV and 25%, with differences under 50% off and 85% right in sign). RPBE met it. Trends between faces are barely tested. No measured case had a halogen, a precursor or a large ligand, or was on Mo or a silicide.", "That check is of clean faces. Among spectators only two values were checked, water's binding among O on Ru and CO's barrier to burning among O on Rh (with 0.44 of a layer, against the measured 0.5), and the mean absolute error was 0.18 eV (20% of the mean size) in rev-vdW-DF2, 0.33 (37%) in r²SCAN+rVV10, 0.18 (21%) in optB88-vdW and 0.27 (30%) in RPBE. These are too few for a pass.", "A lower arrangement may exist. A fragment that is no step's reactant has seldom had such a start.", "Of 161 random states and tops on covered faces, a search twice as long from another seed found one lower by over 0.1 eV for 29 (18%), by 1.12 eV at most, and only a higher one for 25. It found one for 1 of the 2 that had none.", "In 14 random cases with no spin in the narrower cells, VASP's r²SCAN+rVV10 gave the saddles' heights over their two ends within 0.008 eV of this program's on average (1.0% of their mean size), and 0.04 eV at worst."], "outcome": "The top is a saddle that was converged on DFT's forces, with a negative curvature along its mode. DFT relaxations from its two sides gave the structures before and after it. Those could stop at 0.05 eV/Å, so either may be a shelf and no true minimum.", "top_above_the_reactants_eV": {"covered": {"rev-vdW-DF2": 0.32, "r²SCAN+rVV10": 0.18, "optB88-vdW": 0.42, "RPBE": 0.57, "range": "0.39 eV, 105% of their mean size (0.24 eV without RPBE)"}, "clean": {"rev-vdW-DF2": 0.02, "r²SCAN+rVV10": 0.02, "optB88-vdW": 0.09, "RPBE": 0.1}}, "top_above_the_free_molecule_eV": {"covered": {"rev-vdW-DF2": -1.16, "r²SCAN+rVV10": -1.67, "optB88-vdW": -0.97, "RPBE": 1.14, "range": "2.81 eV, 228% of their mean size (0.70 eV without RPBE)", "signs": "differ, but only by RPBE's"}, "clean": {"rev-vdW-DF2": -2.46, "r²SCAN+rVV10": -2.87, "optB88-vdW": -2.2, "RPBE": -0.62}}, "top_above_the_products_eV": {"covered": {"rev-vdW-DF2": 0.59, "r²SCAN+rVV10": 0.64, "optB88-vdW": 0.61, "RPBE": 0.57, "range": "0.07 eV, 12% of their mean size (0.05 eV without RPBE)"}, "clean": {"rev-vdW-DF2": 0.79, "r²SCAN+rVV10": 0.84, "optB88-vdW": 0.81, "RPBE": 0.75}}, "reaction_energy_eV": {"covered": {"rev-vdW-DF2": -0.27, "r²SCAN+rVV10": -0.46, "optB88-vdW": -0.19, "RPBE": 0.01, "range": "0.47 eV, 202% of their mean size (0.27 eV without RPBE)", "signs": "too near zero to tell"}, "clean": {"rev-vdW-DF2": -0.78, "r²SCAN+rVV10": -0.83, "optB88-vdW": -0.72, "RPBE": -0.64}}, "rise_of_the_top_from_the_clean_face_eV": {"rev-vdW-DF2": 1.29, "r²SCAN+rVV10": 1.2, "optB88-vdW": 1.22, "RPBE": 1.76, "range": "0.56 eV, 41% of their mean size (0.09 eV without RPBE)", "signs": "agree"}, "rates": {"about": "By transition-state theory, at kT/h over the highest in free energy of the top and the two sides, with no tunnelling, diffusion or count of equivalent paths. Where two fragments meet, a constant is per site, and is to be multiplied by both coverages. The adsorbate's atoms vibrate harmonically on a rigid slab, with imaginary modes and those under 50 cm⁻¹ raised to that, which understates the entropy of what is loosely bound. They leave out the layer's own vibrations and the entropy of its arrangements.", "°C": [200, 300, 400], "forward": {"rev-vdW-DF2_zero_point_change_to_the_top_eV": -0.15, "rev-vdW-DF2_prefactor_over_the_top_at_300_°C_per_s": "1.1e+13", "log10_rate_constant_per_s": {"rev-vdW-DF2": [11.2, 11.6, 11.9], "r²SCAN+rVV10": [12.7, 12.8, 12.9], "optB88-vdW": [10.1, 10.7, 11.1], "RPBE": [8.5, 9.4, 10.0], "range": [4.2, 3.4, 2.9], "range_without_RPBE": [2.6, 2.1, 1.8]}}, "backward": {"rev-vdW-DF2_zero_point_change_to_the_top_eV": -0.03, "rev-vdW-DF2_prefactor_over_the_top_at_300_°C_per_s": "1.0e+13", "log10_rate_constant_per_s": {"rev-vdW-DF2": [6.9, 8.0, 8.8], "r²SCAN+rVV10": [6.4, 7.6, 8.5], "optB88-vdW": [6.7, 7.9, 8.7], "RPBE": [7.2, 8.3, 9.0], "range": [0.8, 0.7, 0.5], "range_without_RPBE": [0.5, 0.4, 0.3]}}, "from_the_gas": {"about": "Of an ideal gas that is trapped at every collision, and then either leaves or takes this step, on 15 sites a nm². It assumes a free way to where the path begins, which may be a ready hole in the layer, so the real chance may be orders of magnitude lower.", "collisions_per_site_and_s_at_10_Pa": [9000.0, 8200.0, 7600.0], "log10_chance_per_collision_if_the_way_in_is_free": {"rev-vdW-DF2": [0.0, 0.0, 0.0], "r²SCAN+rVV10": [0.0, 0.0, 0.0], "optB88-vdW": [0.0, 0.0, 0.0], "RPBE": [-17.1, -15.1, -13.5], "range": [17.1, 15.1, 13.5], "range_without_RPBE": [0.0, 0.0, 0.0]}}}, "in_rev-vdW-DF2": {"apart": {"chd*": "C to 1 Ru (×4)", "cyclo[CH2CHCHCHCHCH]*": "C to 1 Ru (×5)", "H*": "H to 3 Ru"}, "along_the_path": {"before": {"eV_against_the_top_on_the_structures_mesh": -0.23, "parting_C7–H8_Å": 1.16, "bonded": "C to 1 Ru (×4); H to 1 Ru"}, "top": {"eV_against_the_top_on_the_structures_mesh": 0.0, "parting_C7–H8_Å": 1.52, "bonded": "C to 1 Ru (×4); H to 1 Ru"}, "after": {"eV_against_the_top_on_the_structures_mesh": -0.4, "parting_C7–H8_Å": 2.29, "bonded": "C to 1 Ru (×4); H to 3 Ru"}}, "at_the_top": {"bonds_to_the_slab_Å": {"C1–Ru(s)": [2.44], "C3–Ru(s)": [2.21], "C7–Ru(s)": [2.32], "H8–Ru(s)": [1.7], "C13–Ru(s)": [2.28]}, "own_bonds_Å": {"C1–C3": 1.45, "C3–C5": 1.43, "C5–C7": 1.46, "C7–C10": 1.51, "C1–C13": 1.41, "C10–C13": 1.51}, "bader_charge_e": 0.04, "bader_charges_e": {"C1": -0.1, "C3": -0.11, "C5": -0.1, "C7": -0.11, "C10": 0.06, "C13": -0.1}, "work_function_eV": {"the_layer_alone": 6.38, "with_it": 5.0}, "wavenumbers_cm-1": "904i 98 130 147 237 263 305 384 447 537 539 577 613 794 818 838 873 912 928 961 985 1013 1058 1111 1128 1134 1166 1278 1297 1344 1374 1396 1420 1452 1688 2847 2962 3041 3052 3068 3106 3110", "to_the_nearest_spectators_Å": ["H2–O(l) 2.07", "H6–O(l) 2.19", "H11–O(l) 2.19"], "structure_Å": "C1 0.00 0.00 2.10; H2 -0.97 -0.44 2.31; C3 1.15 -0.89 2.08; H4 1.04 -1.90 2.47; C5 2.45 -0.30 2.07; H6 3.29 -0.95 2.32; C7 2.65 1.14 2.25; H8 3.45 1.92 1.23; H9 3.57 1.33 2.82; C10 1.45 1.91 2.78; H11 1.58 2.99 2.65; H12 1.41 1.74 3.88; C13 0.15 1.40 2.21; H14 -0.74 1.96 2.51; Ru(s) -0.04 1.16 -0.04; Ru(s) 1.30 -1.18 -0.11; Ru(s) 2.66 1.15 -0.07; O(l) -2.69 -0.37 1.17; O(l) 3.93 -2.71 1.19; O(l) 2.65 4.21 1.19"}}, "notes": ["In RPBE the reactant lies above the free molecule at this structure, so barriers and rates from that state mean little there."], "doubts": ["The barrier to getting through the layer from the gas has no estimate here, and may be what limits this step.", "Some of these results are doubtful; see the notes after them."], "notes_on_the_results": {"doubts": ["In rev-vdW-DF2 1 of 3 starts of cyclo[CH2CHCHCHCHCH]* didn't stay as they were. The lowest of those became C6H6* + H*, 0.49 eV above the given state, which may be short-lived."]}, "run_times": ["a search for a fragment's layers with the learned potential PET-MAD (82 atoms): 707 s on 16 vCPUs (AMD EPYC).", "anneals by molecular dynamics, and relaxations with a learned potential, and not DFT (74 atoms): 107 s on one shared H100.", "relaxations with a learned potential, and not DFT (74 atoms): 1 s on one shared H100.", "rev-vdW-DF2 relaxation of a slab in our DFT code, 4 runs (74 atoms): 36 to 42 s each on 16 vCPUs (AMD EPYC).", "rev-vdW-DF2 single point on a slab in our DFT code, with a search for lower electronic states, 4 runs (74 to 88 atoms): 19 to 426 s each on 16 vCPUs (AMD EPYC).", "a search for a fragment's poses with the learned potential PET-MAD (78 atoms): 195 s on 16 vCPUs (AMD EPYC).", "a search for a step's saddles with the learned potential PET-MAD, 2 runs (78 to 88 atoms): 578 to 1,268 s each on 16 vCPUs (AMD EPYC).", "a search for a fragment's poses among spectators with the learned potential PET-MAD (88 atoms): 356 s on 16 vCPUs (AMD EPYC).", "rev-vdW-DF2 search for a saddle and its ends in our DFT code, with the learned potential PET-MAD choosing the steps (88 atoms): 868 s on 16 vCPUs (AMD EPYC).", "r²SCAN+rVV10 single point on a slab in our DFT code, with a search for lower electronic states, 2 runs (74 to 88 atoms): 116 to 274 s each on 16 vCPUs (AMD EPYC).", "optB88-vdW single point on a slab in our DFT code, with a search for lower electronic states, 2 runs (74 to 88 atoms): 38 to 94 s each on 16 vCPUs (AMD EPYC).", "RPBE single point on a slab in our DFT code, with a search for lower electronic states, 2 runs (74 to 88 atoms): 33 to 69 s each on 16 vCPUs (AMD EPYC).", "rev-vdW-DF2 force constants of an adsorbate by finite differences in our DFT code, 3 runs (88 atoms): 520 to 672 s each on 16 vCPUs (AMD EPYC)."]}